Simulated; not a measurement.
{"subject": "A step of wet etching: the Si–N bond of Si(OH)₃–NHSi(NH₂)₃, attacked in water by water, with 3 further water molecules", "context": "The cluster is a free molecule that stands for one site of silicon nitride, with no lattice to hold it. The etchant is met in rinses and every aqueous bath. Clusters and etchants are crossed systematically, so this needn't be a workable etch, and one step's rate isn't a film's etch rate.", "cluster_smiles": "N[Si](N)(N)[NH:2][Si:1](O)(O)O", "etchant_smiles": "[OH2:3]", "numbered_atoms": "1 is the centre, 2 leaves it, and 3 or an atom like it attacks. Protons on N, O, S and halogens are free to move, so the names are of the starting forms.", "total_charge": 0, "method": {"search": "A learned potential (OrbMol-v2), with a correction for the solvent that we fitted to DFT, searched at random for the complexes, intermediates and saddles, with protons passing directly or by way of the other molecules. It kept only paths on which the named etchant breaks the named bond, though a water may bind the centre too, and which leave the cluster's other bonds whole. So an attack by another of the molecules, on another bond or on a capping group may be faster. Most of that search ran on a quicker network that we taught to copy the potential, which then refined the lowest. All structures are closed shells, so no path by way of radicals, or of the solid's own electrons and holes, was searched.", "structures_and_vibrations": "B3LYP-D4 in PySCF, in a C-PCM continuum of water with SMD's radii (but at least 2 Å for metals), then converged the lowest candidates, followed each saddle downhill to both its ends by relaxations in short steps, and gave the vibrations, by differences of its forces. Its basis is def2-SVP on H to F, and def2-TZVP on heavier atoms without the main groups' f functions, with diffuse functions on N, chalcogens and halogens. Every structure, vibration and energy here is from DFT or beyond. ", "energies": "Final energies are single points by PySCF, in the def2-TZVPD basis with density fitting, in SMD's continuum of water at 25 °C, with SMD18's radii for Br and I and at least 2 Å for each metal. Elements past Kr have def2's scalar-relativistic core potentials, and there is no other relativity, no spin–orbit coupling and no counterpoise correction. The second continuum is C-PCM, with 1.2 times the van der Waals radii (1.32 Å for H, and at least 2.4 Å for metals) and no surface tensions. The values in a vacuum are on the same structures. There most ions with two or more negative charges don't bind their last electrons, which only the basis holds in. CCSD(T) is a composite estimate of its basis limit in a vacuum, with ωB97M-V's solvation energy added: Hartree–Fock in quadruple zeta, MP2's correlation extrapolated from triple and quadruple zeta (both by PySCF), and Psi4's DLPNO-CCSD(T) less its local MP2 in triple zeta, with its normal cut-offs, but for a tight one on pairs and looser ones on triples. The bases are jun-cc-pV(n+d)Z for H, B to F and Al to Cl, cc-pwCVnZ for the d block, and aug-cc-pwCVnZ less its highest diffuse shell for the heavier p block, with core potentials from Cu on. The d block's outer cores and the heavier p block's d shells are correlated, and other cores are frozen. On 14 small reactions of ours, the local approximation was 0.014 eV (0.6% of their mean size) from canonical CCSD(T) on average, and at most 0.04 eV (3%), and bound every complex a little too weakly.", "charges_and_bond_orders": "Charges, Wiberg's bond orders (both in intrinsic atomic orbitals) and frontier levels are ωB97M-V's in SMD. Atoms are numbered by their lines in that point's own structure, and angles are in degrees.", "free_energies": "A free energy adds to each method's energy the zero-point and thermal terms of a rigid rotor and harmonic oscillator, with Grimme's free-rotor entropy for soft modes, at 1 mol/L. Each state is the lowest arrangement that was found for it, with no symmetry number or entropy of conformers, so values are for one bond. Changes of conformer and of hydrogen bonds, the moves of protons away from an intermediate's centre or within the reactants' and products' complexes, and a metal's uptake of water are all taken to be fast.", "barriers_and_rates": "The barrier is the largest rise in free energy along the path, from the separate reactants, their complex, or any intermediate that is reached before that rise's top. B3LYP-D4, with estimated thermal terms, judges which minima off the path are so reached. But where such a minimum seemed deep enough to raise the barrier, and its way in lay within about 30 kJ/mol of that top, ωB97M-V at 25 °C settles it for all methods. Every method's barrier is along the path that is lowest by ωB97M-V, which needn't be its own lowest. Rates are Eyring's, with no tunnelling or recrossing. The continuum is that of pure water at 25 °C at every temperature, which is a rough stand-in for a hot or concentrated bath, and its own entropy is counted in the energy. Bringing molecules together costs a gas's entropy here, so a barrier from the separate reactants probably grows too fast with temperature, by roughly 15 kJ/mol in 100 K, and these rates give no reliable activation energy."}, "known_errors": "These calculations missed their check against measurements, in every method. On 31 measured rates of molecules in water, ωB97M-V's barriers are 13 kJ/mol (17%) off on average, which is over a hundredfold in rate. It orders 49 of 53 clearly different pairs of molecules' rates rightly, but its differences are about as far off as the measured ones are large. Against 19 etch rates of Si, Ge and their compounds, each taken as one site's barrier, it's 27 kJ/mol (30%) off, and orders only 16 of 21 clear pairs rightly, so it doesn't predict selectivities. Its 22 activation energies are 30 kJ/mol (51%) too low on average. No molecule tested an oxidation, fluoride's attack on Si, or any bond of Si or Ge but Si–O, and nothing tested HfO₂, ZrO₂, a low-k film or any III–V compound but AlN. For Si–N bonds, ωB97M-V's barriers are 38 kJ/mol (40%) too low on average against six etch rates of silicon nitride, and they wrongly make it faster than silica in dilute HF. In our own tests, three new searches in place of the one, with an earlier and less thorough way of following them up, moved 102 barriers by 4 kJ/mol (6%) on average, 13 of them by over 10, and by at most 26. Converging and vibrating the structures again in a triple-zeta basis on every atom moved 21 smaller cases' barriers by 1.2 kJ/mol (1.4%) on average, and by at most 4. The forces leave out the grid's response. Adding it, on a finer grid, moved 34 structures' free energies by 0.3 kJ/mol on average (0.4% of a typical barrier), and by at most 3.", "separate_reactants": {"about": "The zero of every level is the cluster alone at 1 mol/L, and the etchant together with its waters at 13.8 mol/L, which is pure water's 55.3 shared among such clusters, each in the continuum.", "cluster": {"centre": "Si6", "centre's_charge": 1.9, "centre's_neighbours": [{"atoms": "Si6–N5", "group": "NH(Si), which leaves", "length_ang": 1.709, "bond_order": 0.78, "charge": -1.22, "hydrogen_bonds_accepted": 0}, {"atoms": "Si6–O7", "group": "OH", "length_ang": 1.647, "bond_order": 0.73, "charge": -0.92, "hydrogen_bonds_accepted": 0, "angle_from_the_leaving_atom": 115}, {"atoms": "Si6–O8", "group": "OH", "length_ang": 1.648, "bond_order": 0.73, "charge": -0.92, "hydrogen_bonds_accepted": 0, "angle_from_the_leaving_atom": 113}, {"atoms": "Si6–O9", "group": "OH", "length_ang": 1.64, "bond_order": 0.75, "charge": -0.95, "hydrogen_bonds_accepted": 0, "angle_from_the_leaving_atom": 107}], "highest_filled_eV": -9.417, "lowest_empty_eV": 0.609}, "etchant_with_its_waters": {"molecules": "4 H₂O", "highest_filled_eV": -11.552}}, "mechanism": "associative: the centre takes a new group, and the bond breaks afterwards", "lowest_path_found": [{"point": "the reactants' complex", "molecules": "Si₂H₁₀N₄O₃ + 4 H₂O", "free_energy_at_25_C_kJ_per_mol": {"ωB97M-V": 3.3, "PBE0-D3(BJ)": -4.0, "r²SCAN-D4": -3.2, "LC-ωPBE-D3(BJ)": 1.2, "ωB97M-V in C-PCM": 8.1}, "energy_without_thermal_terms_by_ωB97M-V_kJ_per_mol": -47.4, "centre": "Si6", "centre's_charge": 1.89, "centre's_neighbours": [{"atoms": "Si6–N5", "group": "NH(Si), which leaves", "length_ang": 1.718, "bond_order": 0.75, "charge": -1.22, "hydrogen_bonds_accepted": 0}, {"atoms": "Si6–O7", "group": "OH", "length_ang": 1.639, "bond_order": 0.76, "charge": -0.94, "hydrogen_bonds_accepted": 0, "angle_from_the_leaving_atom": 110}, {"atoms": "Si6–O8", "group": "OH", "length_ang": 1.646, "bond_order": 0.73, "charge": -0.94, "hydrogen_bonds_accepted": 0, "angle_from_the_leaving_atom": 108}, {"atoms": "Si6–O9", "group": "OH", "length_ang": 1.637, "bond_order": 0.76, "charge": -0.94, "hydrogen_bonds_accepted": 0, "angle_from_the_leaving_atom": 114}], "imaginary_modes_counted_as_real_per_cm": ["72i"]}, {"point": "saddle 1", "what": "Between the two ends of its descents, Si6–O11 forms and H27 moves from O11 to N3.", "unstable_mode_per_cm": "972i", "that_mode_mostly_changes": ["N3–H27", "O11–H27"], "free_energy_at_25_C_kJ_per_mol": {"ωB97M-V": 67.3, "PBE0-D3(BJ)": 61.9, "r²SCAN-D4": 53.5, "LC-ωPBE-D3(BJ)": 64.2, "ωB97M-V in C-PCM": 73.8}, "energy_without_thermal_terms_by_ωB97M-V_kJ_per_mol": 6.6, "centre": "Si6", "centre's_charge": 1.82, "centre's_neighbours": [{"atoms": "Si6–N5", "group": "NH(Si), which leaves", "length_ang": 1.75, "bond_order": 0.73, "charge": -1.19, "hydrogen_bonds_accepted": 0}, {"atoms": "Si6–O7", "group": "OH", "length_ang": 1.703, "bond_order": 0.65, "charge": -0.89, "hydrogen_bonds_accepted": 1, "angle_from_the_leaving_atom": 123}, {"atoms": "Si6–O8", "group": "OH", "length_ang": 1.742, "bond_order": 0.58, "charge": -0.91, "hydrogen_bonds_accepted": 1, "angle_from_the_leaving_atom": 90}, {"atoms": "Si6–O9", "group": "OH", "length_ang": 1.68, "bond_order": 0.7, "charge": -0.92, "hydrogen_bonds_accepted": 0, "angle_from_the_leaving_atom": 120}, {"atoms": "Si6–O11", "group": "OH₂", "length_ang": 1.917, "bond_order": 0.42, "charge": -0.81, "hydrogen_bonds_accepted": 0, "angle_from_the_leaving_atom": 90}], "other_changing_bonds": [{"atoms": "N3–H27", "length_ang": 1.301, "bond_order": 0.42}, {"atoms": "O11–H27", "length_ang": 1.209, "bond_order": 0.43}]}, {"point": "intermediate 1", "what": "an adduct", "molecules": "Si₂H₁₂N₄O₄ + 3 H₂O", "free_energy_at_25_C_kJ_per_mol": {"ωB97M-V": 40.3, "PBE0-D3(BJ)": 41.4, "r²SCAN-D4": 36.3, "LC-ωPBE-D3(BJ)": 38.8, "ωB97M-V in C-PCM": 42.7}, "energy_without_thermal_terms_by_ωB97M-V_kJ_per_mol": -21.9, "centre": "Si6", "centre's_charge": 1.82, "centre's_neighbours": [{"atoms": "Si6–N5", "group": "NH(Si), which leaves", "length_ang": 1.754, "bond_order": 0.7, "charge": -1.19, "hydrogen_bonds_accepted": 0}, {"atoms": "Si6–O7", "group": "OH", "length_ang": 1.713, "bond_order": 0.64, "charge": -0.89, "hydrogen_bonds_accepted": 1, "angle_from_the_leaving_atom": 119}, {"atoms": "Si6–O8", "group": "OH", "length_ang": 1.784, "bond_order": 0.53, "charge": -0.94, "hydrogen_bonds_accepted": 1, "angle_from_the_leaving_atom": 92}, {"atoms": "Si6–O9", "group": "OH", "length_ang": 1.701, "bond_order": 0.68, "charge": -0.93, "hydrogen_bonds_accepted": 0, "angle_from_the_leaving_atom": 121}, {"atoms": "Si6–O11", "group": "OH", "length_ang": 1.791, "bond_order": 0.54, "charge": -0.91, "hydrogen_bonds_accepted": 1, "angle_from_the_leaving_atom": 89}]}, {"point": "saddle 2", "what": "Between the two ends of its descents, H24 moves from O10 to N5.", "unstable_mode_per_cm": "995i", "that_mode_mostly_changes": ["O10–H24", "N5–H24"], "free_energy_at_25_C_kJ_per_mol": {"ωB97M-V": 79.1, "PBE0-D3(BJ)": 70.8, "r²SCAN-D4": 62.2, "LC-ωPBE-D3(BJ)": 71.6, "ωB97M-V in C-PCM": 84.2}, "energy_without_thermal_terms_by_ωB97M-V_kJ_per_mol": 30.3, "centre": "Si6", "centre's_charge": 1.83, "centre's_neighbours": [{"atoms": "Si6–N5", "group": "NH₂(Si), which leaves", "length_ang": 1.97, "bond_order": 0.46, "charge": -1.06, "hydrogen_bonds_accepted": 0}, {"atoms": "Si6–O7", "group": "OH", "length_ang": 1.686, "bond_order": 0.69, "charge": -0.93, "hydrogen_bonds_accepted": 0, "angle_from_the_leaving_atom": 86}, {"atoms": "Si6–O8", "group": "OH", "length_ang": 1.674, "bond_order": 0.72, "charge": -0.95, "hydrogen_bonds_accepted": 0, "angle_from_the_leaving_atom": 91}, {"atoms": "Si6–O9", "group": "OH", "length_ang": 1.767, "bond_order": 0.57, "charge": -0.91, "hydrogen_bonds_accepted": 1, "angle_from_the_leaving_atom": 176}, {"atoms": "Si6–O11", "group": "OH", "length_ang": 1.693, "bond_order": 0.66, "charge": -0.9, "hydrogen_bonds_accepted": 1, "angle_from_the_leaving_atom": 88}], "other_changing_bonds": [{"atoms": "N5–H24", "length_ang": 1.253, "bond_order": 0.47}, {"atoms": "O10–H24", "length_ang": 1.267, "bond_order": 0.38}]}, {"point": "intermediate 2", "what": "an adduct", "molecules": "Si₂H₁₂N₄O₄ + 3 H₂O", "free_energy_at_25_C_kJ_per_mol": {"ωB97M-V": 22.0, "PBE0-D3(BJ)": 21.4, "r²SCAN-D4": 17.5, "LC-ωPBE-D3(BJ)": 21.4, "ωB97M-V in C-PCM": 30.5}, "energy_without_thermal_terms_by_ωB97M-V_kJ_per_mol": -44.8, "centre": "Si6", "centre's_charge": 1.86, "centre's_neighbours": [{"atoms": "Si6–N5", "group": "NH₂(Si), which leaves", "length_ang": 2.1, "bond_order": 0.35, "charge": -0.95, "hydrogen_bonds_accepted": 0}, {"atoms": "Si6–O7", "group": "OH", "length_ang": 1.656, "bond_order": 0.75, "charge": -0.94, "hydrogen_bonds_accepted": 0, "angle_from_the_leaving_atom": 89}, {"atoms": "Si6–O8", "group": "OH", "length_ang": 1.687, "bond_order": 0.66, "charge": -0.88, "hydrogen_bonds_accepted": 1, "angle_from_the_leaving_atom": 84}, {"atoms": "Si6–O9", "group": "OH", "length_ang": 1.683, "bond_order": 0.67, "charge": -0.9, "hydrogen_bonds_accepted": 1, "angle_from_the_leaving_atom": 82}, {"atoms": "Si6–O12", "group": "OH", "length_ang": 1.722, "bond_order": 0.63, "charge": -0.95, "hydrogen_bonds_accepted": 0, "angle_from_the_leaving_atom": 174}]}, {"point": "saddle 3", "what": "Between the two ends of its descents, Si6–N5 breaks.", "unstable_mode_per_cm": "154i", "that_mode_mostly_changes": ["N5–Si6"], "free_energy_at_25_C_kJ_per_mol": {"ωB97M-V": 23.0, "PBE0-D3(BJ)": 23.8, "r²SCAN-D4": 18.5, "LC-ωPBE-D3(BJ)": 25.8, "ωB97M-V in C-PCM": 29.0}, "energy_without_thermal_terms_by_ωB97M-V_kJ_per_mol": -40.3, "centre": "Si6", "centre's_charge": 1.88, "centre's_neighbours": [{"atoms": "Si6–N5", "group": "NH₂(Si), which leaves", "length_ang": 2.394, "bond_order": 0.22, "charge": -0.98, "hydrogen_bonds_accepted": 0}, {"atoms": "Si6–O7", "group": "OH", "length_ang": 1.637, "bond_order": 0.78, "charge": -0.93, "hydrogen_bonds_accepted": 0, "angle_from_the_leaving_atom": 85}, {"atoms": "Si6–O8", "group": "OH", "length_ang": 1.672, "bond_order": 0.68, "charge": -0.88, "hydrogen_bonds_accepted": 1, "angle_from_the_leaving_atom": 80}, {"atoms": "Si6–O9", "group": "OH", "length_ang": 1.667, "bond_order": 0.69, "charge": -0.89, "hydrogen_bonds_accepted": 1, "angle_from_the_leaving_atom": 78}, {"atoms": "Si6–O12", "group": "OH", "length_ang": 1.69, "bond_order": 0.67, "charge": -0.94, "hydrogen_bonds_accepted": 0, "angle_from_the_leaving_atom": 174}]}, {"point": "the products' complex", "molecules": "SiH₈N₄ + SiH₄O₄ + 3 H₂O", "free_energy_at_25_C_kJ_per_mol": {"ωB97M-V": -20.1, "PBE0-D3(BJ)": -28.3, "r²SCAN-D4": -34.1, "LC-ωPBE-D3(BJ)": -19.9, "ωB97M-V in C-PCM": -18.5}, "energy_without_thermal_terms_by_ωB97M-V_kJ_per_mol": -74.9, "centre": "Si6", "centre's_charge": 1.93, "centre's_neighbours": [{"atoms": "Si6–N5", "group": "NH₂(Si), which leaves", "length_ang": 3.773, "bond_order": 0, "charge": -1.0, "hydrogen_bonds_accepted": 1}, {"atoms": "Si6–O7", "group": "OH", "length_ang": 1.641, "bond_order": 0.73, "charge": -0.92, "hydrogen_bonds_accepted": 1}, {"atoms": "Si6–O8", "group": "OH", "length_ang": 1.638, "bond_order": 0.74, "charge": -0.93, "hydrogen_bonds_accepted": 1}, {"atoms": "Si6–O9", "group": "OH", "length_ang": 1.639, "bond_order": 0.75, "charge": -0.92, "hydrogen_bonds_accepted": 0}, {"atoms": "Si6–O12", "group": "OH", "length_ang": 1.629, "bond_order": 0.78, "charge": -0.95, "hydrogen_bonds_accepted": 0}]}], "barrier": {"at_25_C_kJ_per_mol": {"ωB97M-V": 79.1, "PBE0-D3(BJ)": 74.8, "r²SCAN-D4": 65.4, "LC-ωPBE-D3(BJ)": 71.6, "ωB97M-V in C-PCM": 84.2}, "range_over_the_methods_kJ_per_mol": 18.8, "that_range_as_percent_of_ωB97M-V's_barrier": 24, "by_ωB97M-V_it_runs": "from the separate reactants to saddle 2", "its_parts_by_ωB97M-V_kJ_per_mol": {"energy_in_a_vacuum": 49.6, "the_continuum": -19.3, "zero_point_energy": 2.5, "thermal_enthalpy": -1.9, "minus_T_times_entropy": 48.2}, "the_same_rise_by_the_structures'_B3LYP-D4_kJ_per_mol": 80.1}, "rates": [{"celsius": 25, "barrier_by_ωB97M-V_kJ_per_mol": 79.1, "log10_of_the_rate_per_second_in_pure_water": {"ωB97M-V": -1.1, "PBE0-D3(BJ)": -0.3, "r²SCAN-D4": 1.3, "LC-ωPBE-D3(BJ)": 0.2, "ωB97M-V in C-PCM": -2.0}}, {"celsius": 80, "barrier_by_ωB97M-V_kJ_per_mol": 88.7, "log10_of_the_rate_per_second_in_pure_water": {"ωB97M-V": -0.3, "PBE0-D3(BJ)": 1.0, "r²SCAN-D4": 2.3, "LC-ωPBE-D3(BJ)": 0.8, "ωB97M-V in C-PCM": -1.0}}, {"celsius": 160, "barrier_by_ωB97M-V_kJ_per_mol": 102.9, "log10_of_the_rate_per_second_in_pure_water": {"ωB97M-V": 0.6, "PBE0-D3(BJ)": 1.6, "r²SCAN-D4": 2.6, "LC-ωPBE-D3(BJ)": 1.5, "ωB97M-V in C-PCM": -0.1}}], "another_path": {"mechanism": "associative: the centre takes a new group, and the bond breaks afterwards", "points": ["the reactants' complex", "saddle 1", "intermediate 1", {"point": "saddle 4", "what": "Between the two ends of its descents, Si6–N5 breaks, H22 moves from O8 to O10 and H24 moves from O10 to N5.", "unstable_mode_per_cm": "954i", "that_mode_mostly_changes": ["O10–H24", "N5–H24"], "free_energy_at_25_C_kJ_per_mol": {"ωB97M-V": 83.2, "PBE0-D3(BJ)": 73.8, "r²SCAN-D4": 66.4, "LC-ωPBE-D3(BJ)": 76.2, "ωB97M-V in C-PCM": 88.6}, "energy_without_thermal_terms_by_ωB97M-V_kJ_per_mol": 27.8, "centre": "Si6", "centre's_charge": 1.84, "centre's_neighbours": [{"atoms": "Si6–N5", "group": "NH₂(Si), which leaves", "length_ang": 1.997, "bond_order": 0.44, "charge": -1.05, "hydrogen_bonds_accepted": 0}, {"atoms": "Si6–O7", "group": "OH", "length_ang": 1.695, "bond_order": 0.66, "charge": -0.89, "hydrogen_bonds_accepted": 1, "angle_from_the_leaving_atom": 86}, {"atoms": "Si6–O8", "group": "OH", "length_ang": 1.669, "bond_order": 0.73, "charge": -0.95, "hydrogen_bonds_accepted": 0, "angle_from_the_leaving_atom": 91}, {"atoms": "Si6–O9", "group": "OH", "length_ang": 1.748, "bond_order": 0.6, "charge": -0.96, "hydrogen_bonds_accepted": 0, "angle_from_the_leaving_atom": 175}, {"atoms": "Si6–O11", "group": "OH", "length_ang": 1.693, "bond_order": 0.66, "charge": -0.91, "hydrogen_bonds_accepted": 0, "angle_from_the_leaving_atom": 86}], "other_changing_bonds": [{"atoms": "N5–H24", "length_ang": 1.241, "bond_order": 0.48}, {"atoms": "O10–H24", "length_ang": 1.281, "bond_order": 0.37}]}, "the products' complex"], "barrier_at_25_C_kJ_per_mol": {"ωB97M-V": 83.2, "PBE0-D3(BJ)": 77.8, "r²SCAN-D4": 69.6, "LC-ωPBE-D3(BJ)": 76.2, "ωB97M-V in C-PCM": 88.6}}, "net_reaction": {"about": "That bond's reaction with the neutral reagent, between separate molecules in the continuum with no explicit water, each at 1 mol/L but for water, which is pure. Against eight measured equilibria, ωB97M-V's net reactions are 28 kJ/mol (109%) too favourable for the four in which HF replaces a borate's OH, and 6 (47%) off on average for the rest.", "smiles": "N[Si](N)(N)N[Si](O)(O)O + O >> N[Si](N)(N)N + O[Si](O)(O)O", "free_energy_at_25_C_kJ_per_mol": {"ωB97M-V": -32.6, "PBE0-D3(BJ)": -25.2, "r²SCAN-D4": -31.7, "LC-ωPBE-D3(BJ)": -26.3, "CCSD(T)": -32.7, "ωB97M-V in C-PCM": -38.9}, "energy_without_thermal_terms_by_ωB97M-V_kJ_per_mol": -9.2}, "other_saddles_or_held_points": {"about": "These are the structures' own B3LYP-D4 energies, with no thermal terms, above the reactants' complex. None is on the paths above.", "list": [{"between": ["the reactants' complex", "intermediate 2"], "is_a_saddle": true, "energy_kJ_per_mol": 94.1, "changing_bonds_ang": ["Si–O 1.97", "O–H 1.19", "O–H 1.24", "O–H 1.44", "O–H 1.07"]}]}, "starts_in_the_search": 9155, "series": ["Si(OH)₃ bound to N, in which what changes is the group that leaves", "Si(OH)₃–NHSi(NH₂)₃ with each etchant"], "structures_ang": {"the separate cluster": ["N 1.763 0.544 -0.023", "Si 0.599 -0.499 -0.801", "N 1.104 -2.065 -0.318", "N 0.440 -0.569 -2.503", "N -0.921 0.136 -0.244", "Si -1.335 0.807 1.272", "O -2.406 -0.082 2.153", "O -2.198 2.204 1.144", "O 0.063 1.005 2.107", "H 2.720 0.196 0.034", "H 1.791 1.512 -0.347", "H 1.429 -2.224 0.634", "H 0.610 -2.883 -0.667", "H 1.165 -1.007 -3.067", "H -0.014 0.184 -3.014", "H -1.711 -0.051 -0.864", "H -2.151 -0.990 2.373", "H -1.815 2.913 0.607", "H 0.865 0.871 1.525"], "the reactants' complex": ["N -2.030 -1.362 1.287", "Si -1.213 -0.387 0.117", "N -1.482 -0.950 -1.504", "N -1.754 1.263 0.251", "N 0.469 -0.494 0.452", "Si 1.841 -0.419 -0.580", "O 3.123 0.209 0.226", "O 1.424 0.462 -1.906", "O 2.357 -1.880 -1.107", "O 0.125 -3.226 -1.927", "O -1.050 -0.536 3.844", "O 2.415 2.788 0.837", "O 0.274 2.746 -0.928", "H -1.832 -2.364 1.280", "H -3.037 -1.225 1.381", "H -2.452 -1.170 -1.735", "H -1.100 -0.371 -2.255", "H -2.662 1.471 -0.168", "H -1.742 1.660 1.193", "H 0.690 -0.657 1.436", "H 2.990 1.149 0.509", "H 1.032 1.349 -1.719", "H 1.626 -2.475 -1.417", "H -0.520 -2.481 -1.771", "H -0.145 -3.925 -1.312", "H -0.088 -0.502 3.732", "H -1.388 -0.835 2.961", "H 1.652 2.909 0.222", "H 3.061 3.459 0.570", "H -0.530 2.297 -0.528", "H -0.055 3.498 -1.441"], "saddle 1": ["N 3.249 0.924 -0.137", "Si 1.664 0.836 0.473", "N 0.864 2.383 0.897", "N 1.606 0.003 1.989", "N 0.654 0.192 -0.742", "Si -0.999 0.448 -1.257", "O -2.284 -0.590 -0.839", "O -0.698 -0.458 -2.715", "O -1.416 1.852 -2.079", "O -1.154 -0.548 2.393", "O -1.354 1.388 0.375", "O 0.101 -3.052 -2.044", "O -1.331 -2.766 0.508", "H 4.044 1.039 0.488", "H 3.447 1.300 -1.063", "H 1.087 3.162 0.271", "H 0.995 2.712 1.857", "H 1.999 -0.939 1.997", "H 1.966 0.504 2.804", "H 1.169 -0.380 -1.410", "H -2.878 -0.243 -0.159", "H -1.482 -0.558 -3.271", "H -1.739 2.564 -1.508", "H -0.177 -0.377 2.344", "H -1.267 -1.382 1.892", "H -1.462 0.760 1.131", "H -0.365 2.009 0.687", "H -0.294 -3.125 -1.153", "H -0.168 -2.149 -2.337", "H -2.009 -3.446 0.641", "H -1.768 -2.064 -0.033"], "intermediate 1": ["N -1.114 -2.587 0.900", "Si 0.317 -1.719 0.626", "N 1.597 -2.598 1.332", "N 0.809 -1.766 -1.153", "N 0.021 -0.075 0.929", "Si 1.048 1.320 0.654", "O 0.945 2.163 -0.833", "O 2.334 0.307 -0.054", "O 2.150 1.849 1.837", "O -1.350 -0.800 -2.718", "O -0.249 2.370 1.304", "O -2.779 2.049 0.491", "O -1.526 1.812 -1.998", "H -2.034 -2.180 0.752", "H -1.137 -3.603 0.877", "H 1.520 -2.873 2.309", "H 2.562 -2.362 1.107", "H 1.106 -2.690 -1.483", "H 1.602 -1.109 -1.248", "H -0.878 0.120 1.365", "H -0.078 3.312 1.168", "H 3.023 0.066 0.579", "H 1.738 2.423 2.498", "H 0.035 -1.430 -1.773", "H -2.169 -1.232 -2.432", "H 1.633 1.872 -1.449", "H -1.851 2.153 0.849", "H -3.095 1.207 0.851", "H -2.101 1.868 -1.200", "H -0.623 1.978 -1.632", "H -1.458 0.154 -2.454"], "saddle 2": ["N 1.156 3.059 0.145", "Si 0.201 1.707 -0.218", "N 1.173 0.889 -1.544", "N -1.323 2.212 -0.726", "N 0.097 0.419 0.942", "Si -0.984 -1.210 0.702", "O -2.281 -0.302 1.283", "O 0.047 -2.065 1.707", "O -2.050 -2.608 0.518", "O 2.320 -0.526 1.636", "O -0.590 -1.148 -0.943", "O 3.702 0.265 -0.454", "O -4.044 -2.428 -1.316", "H 2.166 2.988 0.247", "H 0.779 3.824 0.701", "H 2.160 0.676 -1.252", "H 0.705 -0.015 -1.733", "H -1.466 3.022 -1.323", "H -2.139 1.609 -0.675", "H -0.237 0.821 1.825", "H -3.089 -0.828 1.370", "H 0.929 -1.648 1.849", "H -1.581 -3.450 0.441", "H 1.242 0.030 1.267", "H 2.594 -0.093 2.458", "H 1.211 1.431 -2.415", "H -1.005 -1.848 -1.466", "H 3.260 -0.082 0.385", "H 4.131 -0.504 -0.858", "H -3.304 -2.496 -0.657", "H -3.783 -1.701 -1.899"], "intermediate 2": ["N 0.008 2.611 1.482", "Si -0.678 1.033 1.325", "N -1.928 0.880 0.165", "N -1.244 0.453 2.818", "N 0.675 0.087 0.623", "Si 1.605 0.583 -1.193", "O 1.709 2.157 -0.690", "O 0.155 0.049 -1.871", "O 2.702 -0.588 -0.685", "O 1.679 -3.182 -0.129", "O -2.858 -1.804 0.408", "O 2.442 0.840 -2.676", "O -0.776 -2.529 -1.304", "H -0.627 3.401 1.367", "H 0.605 2.790 2.293", "H -2.779 1.427 0.301", "H -1.645 0.890 -0.816", "H -1.660 -0.473 2.906", "H -0.814 0.750 3.692", "H 1.450 0.072 1.297", "H 1.165 2.436 0.091", "H 0.165 0.095 -2.838", "H 3.441 -0.689 -1.304", "H 0.777 -3.038 -0.497", "H 2.123 -2.323 -0.291", "H -3.734 -1.878 -0.001", "H -2.615 -0.845 0.326", "H 2.270 1.695 -3.092", "H 0.405 -0.899 0.536", "H -1.535 -2.374 -0.696", "H -0.482 -1.623 -1.547"], "saddle 3": ["N 0.055 2.562 1.471", "Si -0.689 0.995 1.376", "N -1.929 0.849 0.195", "N -1.370 0.564 2.880", "N 0.619 0.004 0.739", "Si 1.665 0.620 -1.324", "O 1.700 2.133 -0.701", "O 0.197 0.061 -1.898", "O 2.700 -0.553 -0.745", "O 1.709 -3.161 -0.170", "O -2.833 -1.830 0.408", "O 2.490 0.899 -2.773", "O -0.757 -2.518 -1.320", "H -0.572 3.365 1.414", "H 0.697 2.720 2.252", "H -2.773 1.407 0.316", "H -1.626 0.864 -0.780", "H -1.833 -0.335 3.006", "H -0.936 0.874 3.747", "H 1.429 -0.016 1.364", "H 1.128 2.366 0.084", "H 0.133 0.109 -2.865", "H 3.482 -0.672 -1.307", "H 0.798 -3.037 -0.523", "H 2.126 -2.290 -0.333", "H -3.714 -1.906 0.011", "H -2.598 -0.867 0.338", "H 2.313 1.747 -3.205", "H 0.354 -0.973 0.596", "H -1.514 -2.369 -0.708", "H -0.453 -1.612 -1.545"], "the products' complex": ["N -3.504 1.608 0.139", "Si -1.853 1.192 -0.025", "N -1.011 1.544 -1.516", "N -1.728 -0.511 0.211", "N -0.908 2.067 1.151", "Si 2.247 0.370 -0.032", "O 2.167 -0.999 0.870", "O 1.363 0.239 -1.404", "O 3.840 0.468 -0.407", "O -0.032 -1.112 2.373", "O 1.867 -3.565 -0.123", "O 1.777 1.673 0.825", "O 0.078 -2.222 -1.856", "H -4.211 1.151 -0.435", "H -3.769 2.572 0.332", "H -1.465 1.197 -2.364", "H -0.790 2.531 -1.670", "H -1.201 -1.065 -0.470", "H -2.585 -1.005 0.458", "H -1.133 1.850 2.124", "H 1.381 -1.074 1.484", "H 0.497 0.767 -1.473", "H 4.107 1.100 -1.091", "H -0.235 -2.012 2.668", "H -0.698 -0.914 1.657", "H 2.665 -3.882 -0.571", "H 2.103 -2.673 0.222", "H 0.786 1.814 0.967", "H -0.941 3.086 1.056", "H 0.627 -2.825 -1.310", "H 0.558 -1.370 -1.788"], "saddle 4": ["N 0.914 2.637 0.131", "Si 0.107 1.277 -0.466", "N 1.168 0.407 -1.701", "N -1.308 1.801 -1.262", "N -0.057 0.077 0.769", "Si -1.094 -1.609 0.505", "O -2.250 -0.899 1.522", "O 0.156 -2.520 1.130", "O -2.129 -3.002 0.293", "O 2.179 -0.786 1.533", "O -1.051 -1.227 -1.144", "O 3.664 -0.150 -0.512", "O -3.328 1.589 0.853", "H 1.669 2.555 0.807", "H 0.972 3.507 -0.395", "H 1.300 0.958 -2.557", "H 2.126 0.175 -1.334", "H -1.336 2.760 -1.607", "H -1.762 1.170 -1.920", "H -0.445 0.522 1.607", "H -2.983 -1.507 1.704", "H 0.981 -2.030 1.369", "H -1.665 -3.788 -0.024", "H 1.072 -0.263 1.157", "H 2.383 -0.458 2.421", "H 0.701 -0.473 -1.964", "H -1.556 -1.843 -1.693", "H 3.194 -0.423 0.341", "H 4.105 -0.950 -0.834", "H -3.015 0.708 1.158", "H -2.710 1.786 0.115"]}, "run_times": ["search by a learned potential (OrbMol-v2) plus a model of solvation (31 atoms): 1,053 s on 32 vCPUs (AMD EPYC).", "convergence of saddles, with the descents to their ends, by B3LYP-D4 in C-PCM water, in PySCF, 5 runs (31 atoms): 690 to 1,138 s each on 16 vCPUs (AMD EPYC, Intel Xeon).", "relaxation of the lowest candidates by B3LYP-D4 in C-PCM water, in PySCF, 5 runs (31 atoms): 152 to 635 s each on 16 vCPUs (AMD EPYC, Intel Xeon).", "vibrations by B3LYP-D4 in C-PCM water, in PySCF, 8 runs (31 atoms): 541 to 1,094 s each on 32 vCPUs (AMD EPYC, Intel Xeon).", "def2-TZVPD single points in PySCF, in four functionals in SMD water, and in ωB97M-V also in C-PCM and a vacuum, 9 runs (31 atoms): 527 to 861 s each on 8 vCPUs (AMD EPYC).", "search by a learned potential (OrbMol-v2) plus a model of solvation, 3 runs (12 to 19 atoms): 160 to 287 s each on 16 vCPUs (AMD EPYC, Intel Xeon).", "relaxation of the lowest candidates by B3LYP-D4 in C-PCM water, in PySCF (19 atoms): 229 s on 8 vCPUs (Intel Xeon).", "vibrations by B3LYP-D4 in C-PCM water, in PySCF (19 atoms): 311 s on 16 vCPUs (AMD EPYC).", "relaxation of the lowest candidates by B3LYP-D4 in C-PCM water, in PySCF, 4 runs (3 to 13 atoms): 17 to 133 s each on 4 vCPUs (AMD EPYC).", "vibrations by B3LYP-D4 in C-PCM water, in PySCF, 4 runs (3 to 13 atoms): 7 to 235 s each on 4 vCPUs (AMD EPYC, Intel Xeon).", "search by a learned potential (OrbMol-v2) plus a model of solvation, 2 runs (3 to 9 atoms): 10 to 208 s each on 4 vCPUs (AMD EPYC).", "def2-TZVPD single points in PySCF, in four functionals in SMD water, and in ωB97M-V also in C-PCM and a vacuum, 5 runs (3 to 19 atoms): 18 to 401 s each on 4 vCPUs (AMD EPYC, Intel Xeon)."]}